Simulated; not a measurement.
{"formula": "LaSbAs2", "space_group": "Cm", "property": "relaxed structure and formation energy", "method": {"name": "r²SCAN+rVV10", "program": "dft", "known_error": "On compounds with a large volume per atom in our tests, it missed measured formation enthalpies by 0.06 eV per atom and volumes by 1.7% on average. Its competing phases and elements may have used one too. Put on one zero, their energies agreed within 0.13 meV per atom in nine of ten, but about one magnetic run in fifty ended in another state."}, "notes": ["A learned potential took the relaxation's first steps, and DFT finished it. No distortion of lower symmetry was looked for, except any that an order of spins or orbitals brings, so the crystal may be unstable against one.", "The values with spin–orbit coupling rest on a further run, with no atom moved. All the others leave it out.", "The hull is built from a list of measured and predicted phases of these elements, in the same method. Most of those were relaxed by a learned potential and then loosely by DFT, which in a few left the potential's cell as it was.", "A label such as As1 counts that element's sites, in the structure's order.", "The formation energy is relative to double hcp La, rhombohedral Sb and grey As.", "Our list of phases has no other structure of this formula, so none was compared."], "caution": "Some of these results are doubtful; see the notes after them.", "structure": {"cell": {"a": 11.55, "b": 4.105, "c": 4.436, "beta": 92.08}, "sites": [["La", "2a", 0, 0, 0], ["Sb", "2a", 0.2308, 0, 0.546], ["As", "2a", 0.452, 0, 0.4962], ["As", "2a", 0.7192, 0, 0.9602]], "relaxed_in": "r²SCAN+rVV10", "before_relaxation": {"source": "a calculated one from the Alexandria database", "space_group": "Cm", "cell": {"a": 11.601, "b": 4.15, "c": 4.442, "beta": 91.73}, "sites": [["La", "2a", 0, 0, 0], ["Sb", "2a", 0.2314, 0, 0.5428], ["As", "2a", 0.4559, 0, 0.4975], ["As", "2a", 0.7181, 0, 0.9631]]}}, "values": {"formation_energy_eV_per_atom": -0.919, "energy_above_hull_meV_per_atom": 21, "cohesive_energy_eV_per_atom": 4.21, "band_gap_eV": 0.0, "states_at_fermi_level_per_eV_per_atom": 0.014, "unenhanced_sommerfeld_coefficient_mJ_per_K2_per_mol_of_atoms": 0.03, "density_g_per_cm3": 6.49, "volume_Å3_per_atom": 26.27, "magnetic_order": "none", "formation_energy_with_spin_orbit_eV_per_atom": -0.919, "band_gap_with_spin_orbit_eV": 0.0, "states_at_fermi_level_with_spin_orbit_per_eV_per_atom": 0.016, "dimensions_of_bonding": 3, "is_polar": true, "nearest_neighbours_Å": {"Sb–As": 2.57, "La–As": 3.07}, "neighbours": {"La": "7 As (4 at 3.07, 1 at 3.24 and 2 at 3.27 Å) and 2 Sb at 3.40 and 3.54 Å [2 more Sb at 4.18 Å]", "Sb": "5 As (1 at 2.57, 2 at 2.76 and 2 at 3.31 Å) and 2 La at 3.40 and 3.54 Å [2 more As at 3.82 Å]", "As1": "1 Sb at 2.57 Å and 4 La at 3.07 Å", "As2": "4 Sb (2 at 2.76 and 2 at 3.31 Å, the nearest two 96° apart) and 3 La (1 at 3.24 and 2 at 3.27 Å)"}, "lowest_mixture_of_other_formulas": [{"formula": "LaAs2", "space_group": "P2_1/c", "share_of_atoms": 0.75, "formation_energy_eV_per_atom": -1.253, "structure_is_from": "the Materials Project"}, {"formula": "Sb", "share_of_atoms": 0.25}], "energy_above_that_mixture_meV_per_atom": 21}, "notes_on_the_results": {"notes": ["The states at the Fermi level are averaged over about 0.1 eV. The mesh of k-points doesn't resolve so few, so they and the Sommerfeld coefficient are only rough.", "Through its 7 As, La shares faces with 2 La, edges with 2 La and 6 Sb, and corners with 8 La and 4 Sb. Through its 5 As, Sb shares edges with 6 La and 4 Sb, and corners with 4 La and 4 Sb (Sb–As–Sb 169°).", "The relaxed crystal is itself among the listed phases, one from Alexandria.", "No moments survive from a start with parallel spins.", "It has no gap, as the valence and conduction bands overlap, by at least 0.17 eV.", "With spin–orbit coupling it has no gap, as the valence and conduction bands overlap by at least 0.16 eV. Without it there is none, as they overlap by at least 0.17 eV. The two overlaps come from different k-points, so a change in them needn't all be the coupling's.", "Its bands, in r²SCAN+rVV10, touch or overlap only slightly, and that functional can close a real gap."]}, "run_times": {"relaxation_and_ground_state": ["The learned potential PET-MAD, first guess at the structure, which DFT may not use (4 atoms): 13 s on 4 vCPUs (AMD EPYC).", "r²SCAN+rVV10 single point, 3 runs (4 atoms): from 13 s (405 k-points) to 20 s (480 k-points) on 4 vCPUs (AMD EPYC), summing to 48 s.", "r²SCAN+rVV10 relaxation (4 atoms, 200 k-points, 6 steps): 24 s on 4 vCPUs (AMD EPYC).", "r²SCAN+rVV10 single point with band energies, 2 runs (4 atoms, 200 k-points): 11 s (bands at 358 k-points) and 31 s (bands at 1,921 k-points) on 16 vCPUs (AMD EPYC).", "r²SCAN+rVV10 single point with band energies, 3 runs (4 atoms, 200 k-points): from 10 s (bands at 30 k-points) to 15 s (bands at 51 k-points) on 4 vCPUs (AMD EPYC), summing to 37 s.", "r²SCAN+rVV10 single point with density of states (4 atoms, 1,500 k-points): 26 s on 16 vCPUs (AMD EPYC).", "r²SCAN+rVV10+SOC single point with density of states (4 atoms, 1,500 k-points): 2.1 min on 16 vCPUs (AMD EPYC).", "r²SCAN+rVV10+SOC single point with band energies (4 atoms, 1,500 k-points, bands at 12 k-points): 45 s on 16 vCPUs (AMD EPYC).", "Together these used 72 vCPU-minutes."]}}